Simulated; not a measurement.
{"material": "amorphous Si₁₅Sb₉Te₇₆", "family": "selector and phase-change alloys", "design": {"base": "Te", "second": "Si", "second_percent": 15, "third": "Sb", "third_percent": 9, "fourth": null, "fourth_percent": 0}, "nominal_atomic_percent": {"Sb": 9.0, "Si": 15.0, "Te": 76.0}, "method": "One cell of this glass, which learned potentials quenched from the melt and DFT then relaxed. One cell's values scatter about the glass's. The melts were cooled under a load, which was chosen to bring six trial glasses near their measured densities. So fast a quench leaves more disorder than a real glass has, and the composition may really crystallise or unmix. VASP then calculated the cells in r²SCAN+rVV10 at one k-point, without spin. A learned potential proposes how the ions follow a strain or a field, and directions in which it slides are pinned. That can leave one cell's modulus a fifth too high. The moduli are Voigt's averages, an upper bound. Neighbours are counted within 0.4 Å of the sum of their covalent radii but not across four-membered rings, and their means are over the atoms. The mean bond length averages each kind of bond's median. The formation energy is from the elements' crystals and molecules, with no correction. The electrons' responses are plain r²SCAN's. The spectrum is of independent electrons on a finer mesh, with the empty bands raised by HSE06's shift. Tauc's line is fitted where α is 100,000 to 400,000 per cm. The index is at 1550 nm, from that spectrum alone. The index leaves out the defects' absorption, below the Tauc gap or under 0.25 eV in r²SCAN. A nearly gapless cell's index can be a fifth from the others'.", "check_against_measurements": {"summary": "Against measurements on chalcogenide films and glasses, this method's mean error, and its root-mean-square error in a change, were: density 3% low and 4% (32 cases, and 1 with no value); Young's modulus 14% low and 20% (32 cases); index 7% high and 11% (18 cases); dielectric constant κ 4% high and 24% (8 cases, and 2 with no value); Tauc gap 22% low and 29% (27 cases). Over amorphous materials of all sorts, they were 1% high and 2% for 50 bond lengths, and 1% high and 13% for 53 coordination numbers. Between like materials the Tauc gap did no better than predicting no change. There were too few cases to judge dielectric constant κ. No formation energy or thermal conductivity was compared.", "properties": {"density": {"bar": "met", "least_change_taken_as_resolved": "10%"}, "Young's modulus": {"bar": "missed, with an error in a change of 20%, against a bar of 13% and 44% for predicting no change", "least_change_taken_as_resolved": "22%"}, "refractive index": {"bar": "missed, with an error in a change of 11%, against a bar of 3.5% and 22% for predicting no change", "least_change_taken_as_resolved": "13%"}, "mean bond length": {"bar": "missed, with an error in a change of 2.7% among films, against a bar of 2% and 22% for predicting no change", "least_change_taken_as_resolved": "4%"}, "mean coordination number": {"bar": "missed, with an error in a change of 13% (15% among films), against a bar of 10% and 69% for predicting no change", "least_change_taken_as_resolved": "17%"}}, "failed": {"Tauc gap, between like materials": "an error in a change of 29%, against a bar of 9% and 24% for predicting no change"}}, "atoms_in_the_cell": {"Sb": 10, "Si": 15, "Te": 77}, "density_g_per_cm3": 5.168, "youngs_modulus_gpa": 18.687, "mean_coordination": 2.51, "mean_bond_length_angstrom": 2.718, "formation_energy_ev_per_atom": 0.056, "refractive_index": 4.508, "tauc_gap_ev": 0.594, "bulk_modulus_gpa": 13.139, "shear_modulus_gpa": 7.398, "hse06_gap_between_levels_at_gamma_ev": 0.313, "failures": ["It gave no response to a field. Its gap in r²SCAN is under 0.25 eV, which is too narrow for a finite field."], "structure_from_the_learned_potential": {"cubic_cell_side_angstrom": 15.268, "positions_angstrom": {"Sb": [[3.506, 6.249, 9.758], [14.724, 8.751, 5.666], [11.814, 14.849, 4.167], [12.51, 12.194, 10.557], [8.368, 12.947, 0.827], [1.826, 12.72, 7.593], [12.475, 1.134, 7.748], [8.185, 0.506, 6.586], [9.351, 1.044, 14.27], [7.042, 5.587, 1.959]], "Si": [[2.432, 4.227, 7.003], [5.594, 13.644, 13.775], [15.151, 14.659, 10.019], [10.184, 3.47, 1.777], [2.508, 15.19, 14.615], [10.554, 8.873, 11.306], [0.304, 5.15, 7.564], [7.857, 10.115, 3.717], [5.17, 14.511, 7.837], [7.553, 6.497, 11.174], [5.134, 5.785, 13.216], [10.847, 8.796, 3.8], [1.83, 2.256, 1.835], [13.923, 9.671, 13.019], [11.136, 10.668, 5.138]], "Te": [[9.771, 12.454, 11.793], [0.075, 0.069, 13.969], [9.42, 10.325, 9.566], [14.678, 3.337, 9.13], [8.477, 4.098, 15.268], [6.438, 14.994, 0.449], [7.495, 13.596, 8.3], [3.073, 3.4, 9.281], [12.187, 2.279, 5.107], [5.221, 9.76, 0.665], [14.778, 2.226, 2.806], [5.809, 11.345, 2.86], [13.037, 8.918, 10.727], [2.756, 5.836, 12.523], [12.613, 4.936, 10.014], [4.688, 5.431, 0.417], [2.944, 0.001, 1.823], [11.346, 13.953, 6.814], [12.339, 10.009, 7.178], [1.16, 11.071, 4.567], [9.358, 9.379, 1.823], [6.553, 4.237, 11.742], [8.381, 0.342, 11.565], [3.767, 1.981, 13.748], [15.112, 6.995, 0.031], [1.224, 0.911, 11.488], [10.145, 4.574, 7.558], [12.512, 11.739, 3.311], [5.828, 1.671, 7.75], [6.69, 14.804, 4.224], [0.885, 7.131, 9.027], [5.673, 11.051, 7.438], [7.103, 7.344, 8.825], [10.234, 9.997, 13.525], [12.568, 8.498, 14.773], [13.827, 5.707, 2.393], [9.774, 6.754, 4.818], [3.147, 3.807, 3.319], [6.38, 3.252, 3.387], [4.285, 5.868, 6.585], [10.847, 2.689, 12.495], [1.235, 10.914, 1.827], [3.618, 13.629, 9.607], [2.505, 2.21, 5.505], [9.107, 15.206, 2.818], [6.994, 11.614, 13.72], [3.736, 7.558, 4.111], [0.402, 0.09, 7.639], [9.953, 2.123, 8.814], [10.619, 13.726, 14.391], [7.314, 8.057, 5.132], [6.268, 10.142, 10.122], [4.131, 13.58, 5.732], [13.66, 12.157, 13.155], [3.161, 9.733, 7.643], [12.743, 15.074, 10.7], [11.554, 1.469, 1.155], [7.374, 4.907, 7.409], [8.907, 11.829, 5.259], [14.538, 13.587, 1.267], [6.389, 7.971, 12.888], [13.316, 8.844, 3.053], [3.19, 12.943, 13.761], [14.979, 14.832, 3.674], [13.859, 5.553, 12.444], [2.828, 8.535, 1.511], [11.284, 5.639, 1.207], [3.43, 9.521, 10.405], [1.115, 6.594, 4.474], [1.631, 3.469, 14.918], [0.983, 8.975, 13.284], [10.035, 6.428, 11.695], [5.659, 15.237, 11.776], [0.371, 12.169, 10.139], [13.305, 3.168, 13.748], [13.655, 5.818, 6.099], [9.105, 3.204, 4.091]]}}, "structure_relaxed_by_dft": {"cubic_cell_side_angstrom": 15.444, "positions_angstrom": {"Sb": [[3.655, 6.355, 10.016], [14.583, 8.819, 5.632], [12.145, 14.778, 4.421], [12.649, 12.356, 10.63], [8.37, 12.936, 0.71], [1.968, 12.973, 7.756], [12.518, 0.991, 7.869], [8.336, 0.533, 6.614], [9.558, 0.987, 14.341], [7.379, 5.965, 2.098]], "Si": [[2.457, 4.422, 7.188], [5.734, 13.963, 13.803], [15.333, 14.916, 10.109], [10.022, 3.162, 1.924], [2.502, 0.146, 14.765], [10.7, 8.96, 11.186], [0.347, 5.379, 7.777], [7.676, 9.981, 3.41], [5.471, 14.655, 7.948], [7.687, 6.61, 11.289], [5.375, 5.979, 13.573], [10.881, 8.615, 3.452], [1.782, 2.411, 1.976], [14.062, 9.694, 12.999], [10.939, 10.428, 4.913]], "Te": [[9.941, 12.564, 12.018], [0.065, 0.204, 14.073], [9.55, 10.45, 9.504], [14.76, 3.326, 8.941], [8.428, 3.725, 0.121], [6.701, 15.206, 0.332], [7.788, 13.662, 8.257], [3.194, 3.543, 9.43], [12.106, 2.088, 5.217], [4.876, 10.035, 0.48], [14.884, 2.277, 2.936], [5.884, 11.585, 2.525], [13.198, 8.981, 10.685], [2.995, 6.059, 12.822], [12.92, 4.778, 10.416], [4.916, 5.73, 0.598], [2.918, 0.158, 1.824], [11.684, 13.834, 7.046], [12.103, 9.839, 7.026], [0.84, 11.544, 4.692], [9.333, 9.394, 1.557], [6.731, 4.39, 12.042], [8.729, 0.206, 11.614], [3.734, 2.228, 13.968], [15.318, 7.207, 15.428], [1.101, 1.108, 11.591], [10.378, 4.587, 7.694], [12.347, 11.742, 3.257], [6.065, 1.67, 7.87], [6.695, 15.095, 4.321], [0.962, 7.156, 9.48], [5.764, 11.09, 7.665], [7.198, 7.395, 8.92], [10.341, 10.052, 13.424], [12.794, 8.515, 14.842], [14.175, 5.892, 2.495], [10.37, 6.261, 4.104], [3.028, 4.0, 3.488], [6.483, 3.769, 3.609], [4.313, 6.021, 6.663], [11.241, 2.651, 12.724], [1.217, 11.506, 2.003], [3.821, 13.91, 9.693], [2.486, 2.392, 5.681], [9.327, 14.982, 2.921], [6.96, 11.806, 13.773], [3.636, 7.868, 4.353], [0.417, 0.107, 7.714], [10.124, 2.168, 9.026], [10.814, 13.727, 14.581], [6.835, 7.876, 4.434], [6.416, 10.175, 10.288], [4.555, 13.7, 5.761], [13.954, 12.206, 13.142], [3.166, 9.954, 7.943], [12.89, 15.207, 10.819], [11.459, 1.127, 1.436], [7.636, 4.952, 7.561], [8.677, 11.463, 5.218], [14.632, 13.86, 1.323], [6.651, 8.116, 13.075], [13.404, 9.031, 2.901], [3.281, 13.41, 13.817], [15.179, 15.032, 3.758], [14.199, 5.356, 12.774], [2.669, 8.902, 1.76], [11.452, 5.33, 1.503], [3.594, 9.639, 10.669], [1.041, 6.813, 4.429], [1.717, 3.672, 15.23], [0.954, 8.951, 13.247], [10.186, 6.535, 11.675], [5.957, 0.041, 11.779], [0.433, 12.404, 10.177], [12.984, 3.545, 14.681], [13.704, 6.213, 6.618], [9.116, 3.094, 4.329]]}}, "run_times": ["melt and quench on a learned NEP in LAMMPS, and an anneal on PET-MAD-S 1.6, 6 runs (97 to 102 atoms): 750 to 1,204 s each on 4 vCPUs (AMD EPYC, Intel Xeon).", "r²SCAN+rVV10 relaxation in VASP, 6 runs (97 to 102 atoms): 770 to 3,952 s each on 16 vCPUs (AMD EPYC, Intel Xeon).", "r²SCAN response to a field in VASP, 2 runs (97 to 98 atoms): 4,866 to 8,885 s each on 16 vCPUs (AMD EPYC).", "r²SCAN+rVV10 force constants in VASP, 2 runs (97 to 98 atoms): 674 to 853 s each on 16 vCPUs (AMD EPYC).", "r²SCAN+rVV10 elastic constants in VASP, 6 runs (97 to 102 atoms): 988 to 1,334 s each on 16 vCPUs (AMD EPYC, Intel Xeon).", "HSE06 levels in VASP, 4 runs (97 to 102 atoms): 152 to 244 s each on 16 vCPUs (AMD EPYC, Intel Xeon).", "r²SCAN optical spectrum in VASP, 4 runs (97 to 102 atoms): 471 to 1,126 s each on 16 vCPUs (AMD EPYC, Intel Xeon).", "r²SCAN response to a field in VASP, with no result, 2 runs: 110 to 133 s each on 16 vCPUs (AMD EPYC)."]}